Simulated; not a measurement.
{"formula": "Ca5Ag2Sn5", "space_group": "C2/m", "property": "orbital make-up of the electronic states", "method": {"name": "r²SCAN, with Löwdin's projections of the states", "program": "our DFT code", "known_error": "In our tests on 61 crystals, our DFT code and VASP agreed within 0.05 eV on a centre and 1 point on a share nine times in ten, but another choice of orbitals often changes a share by 10 to 60% of itself, and typically moves a centre by 0.1 eV, or by 0.3 for an early metal's d and 0.7 for a metal's p."}, "notes": ["Our DFT code projects the states on free atoms' orbitals, made orthogonal by Löwdin's method, and our own script averages over energy, so counts and shares are approximate.", "A shell's centre is the mean energy of the middle 80% of its filled states, over all its element's atoms, and its marks are the means around their 10% and 90% points. Its count includes its share of the bonds, so a formally empty shell has one too.", "Energies are from the Fermi level, and states are counted down to −12 eV, or −17 for Sn 5s and Sn 5p. A shell may have gaps between its marks, so its centre is a mean and needn't be a level. Weight in a distant band can pull a mark far out, and the centre too.", "Densities of states are of both spins, and are converged to about 5%, except beside narrow peaks and in dips. Those at the Fermi level are averaged over about 0.1 eV, so beside a steep edge they take in its tail.", "The rest of the states lies in shells that aren't named, such as most elements' outer s, or in no orbital, as between the atoms. Most metals' empty p shells aren't projected on, so their neighbours' counts and shares take in part of that weight.", "The empty d shell of Ca is projected on for the shares, and not for the counts.", "The d shell of Ca is wide enough to take in part of the neighbours' states, so its weight at the Fermi level can be too high.", "These states are calculated without spin–orbit coupling, which would split Sn 5p.", "The remaining notes are on the crystal's structure and ground state.", "The crystal's structure is within 0.1 Å of space group Immm."], "caution": "The crystal's structure or ground state is in some doubt; see the notes after the results.", "values": {"filled_shells": {"Ag 4d": {"electrons_per_atom": 9.8, "centre_eV": -4.95, "lower_mark_eV": -5.4, "upper_mark_eV": -4.3}, "Sn 5s": {"electrons_per_atom": 1.6, "centre_eV": -7.12, "lower_mark_eV": -8.9, "upper_mark_eV": -3.1}, "Sn 5p": {"electrons_per_atom": 3.6, "centre_eV": -1.87, "lower_mark_eV": -4.9, "upper_mark_eV": -0.4}}, "states_at_the_fermi_level_per_eV_per_atom": 0.4, "mean_states_per_eV_per_atom_in_ranges_from_the_fermi_level": {"−1.5 to 0 eV": 0.6, "−0.3 to 0 eV": 0.45, "0 to 0.3 eV": 0.33, "0 to 1.5 eV": 0.26}, "shares_at_the_fermi_level_percent": {"Sn 5p": 57, "Ca 3d": 31, "Sn 5s": 3, "Ag 4d": 3, "the rest": 6}, "states_at_the_fermi_level_per_eV_per_atom_of_its_element": {"Ca 3d": 0.3, "Ag 4d": 0.074, "Sn 5s": 0.033, "Sn 5p": 0.55}}, "structure": {"cell": {"a": 16.706, "b": 4.828, "c": 10.016, "beta": 126.74}, "sites": [["Ca", "2a", 0, 0, 0], ["Ca", "4i", 0.1445, 0, 0.4521], ["Ca", "4i", 0.1456, 0, 0.8383], ["Ag", "4i", 0.3402, 0, 0.8392], ["Sn", "2d", 0, 0.5, 0.5], ["Sn", "4i", 0.2644, 0, 0.2647], ["Sn", "4i", 0.4992, 0, 0.197]], "relaxed_in": "r²SCAN", "starting_structure": "a calculated one from the Alexandria database"}, "ground_state": {"method": "r²SCAN", "program": "our DFT code", "energy_above_hull_meV_per_atom": 69, "magnetic_order": "none"}, "notes_on_the_results": {"notes": ["Within 1.5 eV of the Fermi level the density of states, per eV and atom and averaged over about 0.1 eV, is highest (0.90) at −0.75 eV. It stays above half of that from −1.48 to −0.18 eV. Within 1.5 eV of the Fermi level it is lowest (0.19) at +1.30 eV.", "The remaining notes are on the crystal's structure and ground state.", "The crystal's relaxation moved far from the starting structure."]}, "run_times": {"this_property": ["Our DFT code, r²SCAN single point with density of states, 2 runs (12 atoms, 8×8×8 k-mesh, 15×15×15 k-mesh for the density of states): 2.3 to 3.0 min each on 16 vCPUs (AMD EPYC).", "Of these, the runs added for the analysis of the shells (methods run: r²SCAN) used 37 vCPU-minutes.", "Of these, the runs added for the analysis of the Fermi level (methods run: r²SCAN) used 48 vCPU-minutes.", "A calculation may also rest on runs that weren't added for it."]}}